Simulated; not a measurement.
{"property": "binding energies and charge levels of a defect pair", "host": "silicon", "formula": "Si", "space_group": "Fd-3m", "defect": "N on a site of Si next to an interstitial H", "symbol": "N_Si–H_i", "method": "The defects' values and the gaps are calculated by DFT, and not measured. The main ones are the hybrid HSE06's, with r²SCAN's beside them where those were obtained. The program is the DFT code, a plane-wave PAW code, at 420 eV, with one mean-value k-point in each supercell. In every functional the cell is held at r²SCAN's lattice, and the host's sites and the distances between them are r²SCAN's. At each charge r²SCAN relaxed many starts in the small cell (sites, bonds made or broken, spins and random moves), and the best of those in the main cell. HSE06 then relaxed the best few at the charges that might be stable, with further starts where a carrier might settle on one atom. In the main cell the lowest states' energies add r²SCAN's change from that k-point to a 2×2×2 mesh. Charged cells have Kumagai and Oba's correction (Phys. Rev. B 89, 195205), by our own code, with the static permittivity. Band edges are the perfect crystal's in the same functional, a hybrid's from a coarse mesh plus r²SCAN's change to a fine one, and they aren't shifted to the measured gap. As a check of the size, r²SCAN's lowest structures were relaxed again in the large cell. There is no spin–orbit coupling, dispersion term or vibrational energy. Each run's spin is collinear and fixed. Open shells with no net spin were tried only on dangling bonds in a covalent crystal, or where some moments had turned over by themselves. Holes on separate anions were mostly tried only with parallel spins, so their net spin is undecided.", "known_error": "Against 60 measured levels of pairs, most of them in Si and none a deep one in an oxide, this method's HSE06 missed by 0.09 eV on average and by at most 0.42, so close levels or spins may be in the wrong order, and 14 of the 60 came out metastable or at or beyond a band's edge. Against 18 measured binding energies HSE06 missed by 0.21 eV on average and by at most 0.74, nearly always binding too strongly. Other functionals' values weren't checked against measurements. Levels in wide-gap oxides and nitrides are probably less sure, since they move with the share of exact exchange. The large cell moved about 95% of r²SCAN's levels and bindings by 0.09 eV or less, though it tends to move a layered host's further. Searching 61 defects again, with three times the random moves, found a lower state in HSE06 for 5 of them, by 0.2 to 0.5 eV, and at 7 of 183 stable charges.", "definitions": "The two parts are nearest neighbours of their kinds of site, and an interstitial lies beside its partner or on an atom beside it. A binding energy is the separate parts' energy less the pair's, so it's positive where they attract. At a fixed charge the parts share it in the cheapest way that their counted states allow, which may leave a hole (h⁺) or an electron (e⁻) to the crystal. At a given Fermi level each has its own stable charge, and electrons come and go at that level. A neutral defect is the lowest of its neutral state and its charged ones with their carriers given to the crystal, at the band's edge or self-trapped. Each charge has the lowest sites, shape and spin that were found for it, so a level may join states on unlike sites. Levels are thermodynamic. Stable charges, structures and unlabelled values are HSE06's. A level at or just beyond an edge is of a localised state, and may lie inside the real gap, above all where HSE06's is too narrow. Another functional's values are for the same charges, from its own valence band, and may lie outside its own gap. They're left out where no such state was obtained in it, or its lowest isn't counted. A state isn't counted if a carrier has over 30% of its weight spread on the far half of the atoms, so shallow, hydrogen-like levels are missing, and such a donor or acceptor shows as charged across the gap. Nor is one in which the host breaks down at an extreme charge, by joining its anions with more holes than the parts bring or by further atoms leaving their sites, though most that have a milder charge's shape do count, as do most pairs with v_O at +2. Such states weren't searched in full. A state's energy is its cell's less the perfect cell's, with its electrons exchanged at the valence band's top and no reservoir for its atoms. Its nearest atoms are in Å from its middle. An atom's moment is the spin in its share of the cell, which can be a neighbour's dangling bond's. A small v is a vacancy.", "notes_with_values_in_HSE06_unless_they_name_another_method": [], "band_gap_eV": {"HSE06": 1.14, "r2SCAN": 0.77}, "binding_energies": {"at_fixed_charge": [{"reaction": "N_Si(-1) + H_i(+1) → N_Si–H_i(0)", "binding_eV": {"HSE06": 2.42, "r2SCAN": 2.33, "r2SCAN_in_the_large_cell": 2.32}}], "by_fermi_level_in_HSE06": [{"fermi_level": "the valence band's top", "reaction": "N_Si(+1) + H_i(+1) + 2 e⁻ → N_Si–H_i(0)", "binding_eV": {"HSE06": 1.03}}, {"fermi_level": "mid-gap", "reaction": "N_Si(0) + H_i(+1) + e⁻ → N_Si–H_i(0)", "binding_eV": {"HSE06": 2.07}}, {"fermi_level": "the conduction band's bottom", "reaction": "N_Si(-1) + H_i(-1) → N_Si–H_i(0) + 2 e⁻", "binding_eV": {"HSE06": 1.73}}], "between_neutral_defects_in_HSE06": {"binding_eV": {"HSE06": 2.45}, "with_their_carriers_in_the_crystal": []}}, "stable_charges_in_HSE06": [0], "charge_transition_levels": [], "parts_alone": {"N_Si": {"stable_charges_in_HSE06": [1, 0, -1], "charge_transition_levels": [{"transition": "(+1/0)", "above_valence_band_eV": {"HSE06": 0.47, "r2SCAN": 0.17, "r2SCAN_in_the_large_cell": 0.17}, "below_conduction_band_in_HSE06_eV": 0.68}, {"transition": "(0/-1)", "above_valence_band_eV": {"HSE06": 0.93, "r2SCAN": 0.68, "r2SCAN_in_the_large_cell": 0.67}, "below_conduction_band_in_HSE06_eV": 0.22}]}, "H_i": {"stable_charges_in_HSE06": [1, -1], "charge_transition_levels": [{"transition": "(+1/-1)", "above_valence_band_eV": {"HSE06": 0.8, "r2SCAN": 0.56, "r2SCAN_in_the_large_cell": 0.56}, "below_conduction_band_in_HSE06_eV": 0.35}], "levels_of_metastable_charges_between": [{"transition": "(+1/0)", "above_valence_band_eV": {"HSE06": 0.95, "r2SCAN": 0.62, "r2SCAN_in_the_large_cell": 0.59}, "below_conduction_band_in_HSE06_eV": 0.2}, {"transition": "(0/-1)", "above_valence_band_eV": {"HSE06": 0.64, "r2SCAN": 0.5, "r2SCAN_in_the_large_cell": 0.52}, "below_conduction_band_in_HSE06_eV": 0.5}]}}, "states": [{"method": "HSE06, with r²SCAN's change to the finer mesh in its energy", "charge": 2, "stable_for_fermi_levels_eV": null, "net_spin_μB": 0, "structure": "One H lies between the sites, with 1 N at 1.03 Å and 4 Si at 2.42 Å. One N lies 0.46 Å from a 4-fold site of Si, with 1 H at 1.03 Å and 3 Si at 2.00 Å. Those two atoms are 1.03 Å apart.", "energy_eV": {"HSE06": 238.231}, "of_which_Kumagai_Oba_correction_eV": 0.344}, {"method": "HSE06, with r²SCAN's change to the finer mesh in its energy", "charge": 1, "stable_for_fermi_levels_eV": null, "net_spin_μB": 1, "structure": "One N lies 0.50 Å from a 4-fold site of Si, with 1 H at 1.05 Å and 3 Si at 1.98 Å. One H lies between the sites, with 1 N at 1.05 Å and 4 Si at 2.20 to 2.41 Å. Those two atoms are 1.05 Å apart. Its largest moments, in μB, are 0.41 on Si and 0.18 on H.", "energy_eV": {"HSE06": 237.927}, "of_which_Kumagai_Oba_correction_eV": 0.082}, {"method": "HSE06, with r²SCAN's change to the finer mesh in its energy", "charge": 0, "stable_for_fermi_levels_eV": [0.0, 1.14], "net_spin_μB": 0, "structure": "One N lies 0.79 Å from a 4-fold site of Si, with 3 Si at 1.83 Å and 1 H at 2.01 Å. One H lies between the sites, with 1 Si at 1.47 Å. Those two atoms are 2.01 Å apart.", "energy_eV": {"HSE06": 237.669}, "of_which_Kumagai_Oba_correction_eV": 0, "nearest_atoms": ["N -0.58 0.59 0.57", "H 0.58 -0.59 -0.57", "Si 1.43 -1.43 -1.43", "Si 0.85 1.39 1.38", "Si -1.39 1.39 -0.86", "Si -1.38 -0.85 1.38", "Si 2.69 -2.68 0.07", "Si -0.07 -2.68 -2.69", "Si 2.68 0.08 -2.69", "Si -2.87 2.88 0.17", "Si -0.18 2.88 2.87", "Si -2.87 0.18 2.87"], "next_state_found": {"method": "HSE06", "higher_by_eV": {"HSE06": 0.5}, "net_spin_μB": 0, "structure": "One H lies between the sites, with 1 Si at 1.52 Å. One N lies 0.53 Å from a 4-fold site of Si, with 3 Si at 1.84 Å. Those two atoms are 5.15 Å apart."}}, {"method": "HSE06, with r²SCAN's change to the finer mesh in its energy", "charge": -1, "stable_for_fermi_levels_eV": null, "net_spin_μB": 1, "structure": "One N lies 0.87 Å from a 4-fold site of Si, with 1 H at 1.05 Å and 2 Si at 1.77 Å. One H lies between the sites, with 1 N at 1.05 Å and 3 Si at 2.08 to 2.30 Å. Those two atoms are 1.05 Å apart. Its largest moments, in μB, are 0.48 on Si.", "energy_eV": {"HSE06": 239.543}, "of_which_Kumagai_Oba_correction_eV": 0.124}], "search": {"charges_tried": [-2, -1, 0, 1, 2, 3, 4], "r2SCAN_relaxations_in_the_small_cell": 474, "r2SCAN_relaxations_in_the_main_cell": 31, "HSE06_relaxations": 14}, "host_crystal": {"lattice": "relaxed in r²SCAN", "primitive_cell_Å": ["0.0000 2.7221 -2.7221", "-2.7221 -2.7221 0.0000", "0.0000 2.7221 2.7221"], "atoms_Å": ["Si -2.0415 0.6805 -2.0416", "Si -0.6805 2.0416 2.0416"], "static_permittivity_in_r2SCAN_xx_yy_zz": [11.7, 11.7, 11.7], "supercells": {"small": {"atoms": 64, "nearest_image_Å": 10.9}, "main": {"atoms": 216, "nearest_image_Å": 16.3, "matrix": [[-3, -6, -3], [-3, 0, 3], [-3, 0, -3]], "k_point": [0.23, -0.23, -0.25]}, "large": {"atoms": 512, "nearest_image_Å": 21.8}}}, "run_times": ["search of many r²SCAN relaxations, four at a time, in the small cell, 11 runs (64 to 65 atoms): 618 to 1,364 s each on 16 vCPUs (AMD EPYC).", "r²SCAN relaxation, in the main cell, 32 runs: 70 to 387 s each on 8 vCPUs (AMD EPYC, Intel Xeon).", "HSE06 band edges, in the primitive cell (2 atoms): 7 s on 32 vCPUs (AMD EPYC).", "r²SCAN band edges, in the primitive cell, 2 runs (2 atoms): 6 to 14 s each on 32 vCPUs (AMD EPYC).", "HSE06 relaxation, in the main cell, 15 runs: 7 to 17 s each on one H100.", "r²SCAN single point, in the main cell on 2×2×2 k-points, 13 runs: 87 to 498 s each on 16 vCPUs (AMD EPYC, Intel Xeon).", "r²SCAN single point, in the main cell, 6 runs: 59 to 149 s each on 8 vCPUs (AMD EPYC).", "r²SCAN relaxation, in the large cell: 113 s on 32 vCPUs (AMD EPYC).", "r²SCAN relaxation, in the large cell, 2 runs: 9 to 12 s each on one H100."]}